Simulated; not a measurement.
{"material": "amorphous Si₃₈Se₄₁Te₂₁", "family": "infrared chalcogenide glasses", "design": {"base": "Se", "second": "Si", "second_percent": 38, "third": "Te", "third_percent": 21, "fourth": null, "fourth_percent": 0}, "nominal_atomic_percent": {"Se": 41.0, "Si": 38.0, "Te": 21.0}, "method": "One cell of this glass, which learned potentials quenched from the melt and DFT then relaxed. One cell's values scatter about the glass's. The melts were cooled under a load, which was chosen to bring six trial glasses near their measured densities. So fast a quench leaves more disorder than a real glass has, and the composition may really crystallise or unmix. VASP then calculated the cells in r²SCAN+rVV10 at one k-point, without spin. A cell counts as relaxed if no force is over 0.15 eV/Å. A learned potential proposes how the ions follow a strain or a field, and directions in which it slides are pinned. That can leave one cell's modulus a fifth too high. The moduli are Voigt's averages, an upper bound. Neighbours are counted within 0.4 Å of the sum of their covalent radii but not across four-membered rings, and their means are over the atoms. The mean bond length averages each kind of bond's median. The formation energy is from the elements' crystals and molecules, whose runs had their own cutoff and k-meshes, with no correction. The electrons' responses are plain r²SCAN's. The spectrum is of independent electrons on a finer mesh, with the empty bands raised by HSE06's shift. Tauc's line is fitted where α is 100,000 to 400,000 per cm. The index is at 1550 nm, from that spectrum alone. The index leaves out the defects' absorption, below the Tauc gap or under 0.25 eV in r²SCAN. A nearly gapless cell's index can be a fifth from the others'.", "check_against_measurements": {"summary": "Against measurements on chalcogenide films and glasses, this method's mean error, and its root-mean-square error in a change, were: density 3% low and 4% (32 cases, and 1 with no value); Young's modulus 14% low and 20% (32 cases); index 7% high and 11% (18 cases); dielectric constant κ 4% high and 24% (8 cases, and 2 with no value); Tauc gap 22% low and 29% (27 cases). Over amorphous materials of all sorts, they were 1% high and 2% for 50 bond lengths, and 1% high and 13% for 53 coordination numbers. Between like materials the Tauc gap did no better than predicting no change. There were too few cases to judge dielectric constant κ. No formation energy or thermal conductivity was compared.", "properties": {"density": {"bar": "met", "least_change_taken_as_resolved": "10%"}, "Young's modulus": {"bar": "missed, with an error in a change of 20%, against a bar of 13% and 44% for predicting no change", "least_change_taken_as_resolved": "22%"}, "refractive index": {"bar": "missed, with an error in a change of 11%, against a bar of 3.5% and 22% for predicting no change", "least_change_taken_as_resolved": "13%"}, "mean bond length": {"bar": "missed, with an error in a change of 2.7% among films, against a bar of 2% and 22% for predicting no change", "least_change_taken_as_resolved": "4%"}, "mean coordination number": {"bar": "missed, with an error in a change of 13% (15% among films), against a bar of 10% and 69% for predicting no change", "least_change_taken_as_resolved": "17%"}}, "failed": {"Tauc gap, between like materials": "an error in a change of 29%, against a bar of 9% and 24% for predicting no change"}}, "atoms_in_the_cell": {"Se": 41, "Si": 38, "Te": 21}, "density_g_per_cm3": 3.637, "youngs_modulus_gpa": 16.331, "mean_coordination": 2.76, "mean_bond_length_angstrom": 2.369, "formation_energy_ev_per_atom": -0.243, "static_dielectric_constant": 7.066, "refractive_index": 2.373, "tauc_gap_ev": 2.115, "bulk_modulus_gpa": 11.927, "shear_modulus_gpa": 6.421, "electronic_dielectric_constant": 5.586, "hse06_gap_between_levels_at_gamma_ev": 1.451, "failures": [], "structure_from_the_learned_potential": {"cubic_cell_side_angstrom": 14.669, "positions_angstrom": {"Se": [[9.172, 13.203, 12.705], [14.31, 5.29, 2.59], [8.899, 3.791, 6.835], [1.488, 13.78, 8.907], [3.978, 13.185, 3.315], [4.019, 3.704, 6.191], [6.376, 1.144, 8.029], [6.324, 6.031, 2.929], [12.992, 12.87, 10.905], [6.662, 3.691, 14.63], [4.338, 12.896, 7.086], [0.071, 8.538, 10.869], [8.289, 7.848, 5.324], [13.986, 11.114, 14.481], [9.447, 11.528, 9.215], [6.825, 10.407, 12.554], [12.605, 14.294, 14.279], [10.973, 8.085, 8.333], [3.09, 2.46, 12.683], [8.073, 11.896, 5.596], [1.327, 13.618, 12.558], [1.2, 13.589, 5.377], [6.996, 7.167, 13.71], [12.171, 3.817, 8.227], [11.631, 6.301, 5.281], [0.48, 7.633, 14.494], [14.588, 4.875, 11.77], [1.103, 13.991, 1.498], [0.45, 2.162, 6.889], [9.556, 5.103, 10.289], [11.931, 2.723, 4.839], [2.725, 3.388, 9.382], [0.992, 10.647, 3.262], [4.427, 6.89, 7.601], [5.856, 4.701, 10.705], [2.782, 6.781, 4.149], [1.972, 2.44, 3.367], [14.181, 1.757, 10.838], [11.364, 3.573, 13.505], [2.372, 9.923, 6.772], [5.588, 13.602, 10.659]], "Si": [[4.062, 10.828, 8.035], [3.031, 5.758, 6.178], [9.912, 3.377, 8.875], [2.315, 8.618, 10.248], [6.812, 12.876, 0.953], [0.904, 7.024, 12.354], [5.209, 11.644, 2.147], [7.61, 11.827, 7.877], [8.403, 8.929, 13.292], [1.301, 3.9, 1.738], [12.875, 2.012, 6.782], [4.145, 5.432, 2.933], [13.55, 4.168, 13.828], [7.044, 9.843, 5.512], [7.114, 4.006, 2.197], [13.867, 12.872, 13.022], [2.466, 7.993, 8.004], [8.0, 11.734, 14.004], [8.012, 1.758, 11.52], [13.673, 6.04, 0.545], [0.215, 14.555, 7.185], [9.361, 9.249, 9.546], [6.222, 9.932, 7.74], [2.287, 12.172, 2.145], [6.038, 1.157, 10.316], [4.462, 2.86, 10.826], [6.099, 13.559, 8.414], [10.397, 8.094, 6.129], [8.125, 0.413, 13.495], [0.183, 14.196, 10.705], [11.011, 4.335, 6.17], [1.439, 2.974, 11.206], [7.935, 4.12, 11.588], [14.39, 12.028, 4.585], [10.177, 5.072, 0.186], [4.006, 3.355, 3.926], [8.114, 5.174, 13.683], [13.727, 13.01, 1.126]], "Te": [[12.463, 13.055, 3.274], [6.084, 2.028, 3.382], [9.565, 4.49, 2.581], [12.377, 14.304, 7.375], [11.471, 7.203, 0.54], [10.411, 8.68, 11.771], [5.724, 0.015, 14.25], [0.789, 6.276, 7.264], [9.318, 10.086, 0.672], [8.662, 13.704, 2.466], [9.964, 1.134, 9.995], [3.238, 5.069, 0.653], [0.181, 2.305, 0.13], [13.414, 10.596, 6.412], [9.391, 1.187, 0.885], [3.533, 10.851, 0.416], [11.283, 9.952, 4.744], [7.094, 8.189, 9.323], [3.323, 6.957, 11.861], [3.411, 10.856, 10.494], [5.634, 9.515, 3.42]]}}, "structure_relaxed_by_dft": {"cubic_cell_side_angstrom": 14.719, "positions_angstrom": {"Se": [[9.257, 13.27, 12.86], [14.329, 5.383, 2.458], [9.057, 3.84, 7.099], [1.32, 13.584, 8.984], [3.969, 13.149, 3.349], [3.796, 3.695, 6.057], [6.811, 0.947, 8.159], [6.3, 6.104, 2.904], [12.902, 13.06, 11.031], [6.62, 3.697, 14.704], [4.45, 12.953, 7.266], [14.673, 8.931, 10.803], [8.422, 7.878, 5.284], [13.93, 11.266, 14.524], [9.519, 11.42, 9.345], [6.904, 10.416, 12.553], [12.686, 14.518, 14.442], [11.047, 8.002, 8.398], [3.48, 2.363, 12.663], [8.212, 11.883, 5.72], [1.265, 13.714, 12.566], [1.268, 13.478, 5.473], [6.961, 7.176, 13.724], [12.369, 3.818, 8.313], [11.677, 6.296, 5.317], [0.265, 7.757, 14.319], [13.443, 5.503, 11.631], [1.119, 14.038, 1.512], [0.502, 2.02, 6.87], [9.784, 5.113, 10.532], [12.05, 2.804, 4.938], [3.107, 2.892, 9.261], [0.941, 10.653, 3.247], [4.35, 6.865, 7.636], [6.076, 4.562, 10.591], [2.785, 6.906, 4.147], [1.92, 2.545, 3.008], [14.402, 1.879, 10.749], [11.298, 3.453, 13.929], [2.495, 9.995, 6.744], [5.807, 13.555, 10.807]], "Si": [[4.169, 10.819, 8.068], [2.961, 5.815, 6.148], [10.152, 3.396, 9.104], [2.176, 8.627, 10.243], [6.792, 12.902, 0.925], [0.315, 7.085, 12.119], [5.217, 11.662, 2.142], [7.715, 11.731, 7.983], [8.414, 8.91, 13.356], [1.286, 4.128, 1.462], [12.979, 1.969, 6.842], [4.098, 5.57, 2.864], [13.346, 4.465, 13.677], [7.167, 9.849, 5.548], [7.035, 4.053, 2.216], [13.854, 13.066, 13.088], [2.415, 8.07, 7.995], [8.007, 11.764, 14.046], [8.26, 1.753, 11.696], [13.582, 6.196, 0.474], [0.215, 14.476, 7.241], [9.423, 9.139, 9.618], [6.307, 9.861, 7.756], [2.248, 12.196, 2.167], [6.369, 1.034, 10.436], [4.719, 2.647, 10.797], [6.273, 13.486, 8.567], [10.495, 8.087, 6.192], [8.25, 0.438, 13.677], [0.088, 14.402, 10.737], [11.139, 4.359, 6.337], [1.756, 3.308, 11.232], [8.052, 4.112, 11.682], [14.445, 12.037, 4.616], [10.083, 5.074, 0.326], [3.878, 3.458, 3.783], [8.076, 5.185, 13.779], [13.757, 13.129, 1.152]], "Te": [[12.527, 13.096, 3.335], [5.974, 2.088, 3.383], [9.464, 4.477, 2.701], [12.402, 14.312, 7.342], [11.316, 7.234, 0.685], [10.431, 8.542, 11.858], [5.806, 0.082, 14.352], [0.718, 6.4, 7.197], [9.326, 10.121, 0.672], [8.65, 13.569, 2.508], [10.294, 1.184, 10.278], [3.215, 5.455, 0.555], [0.376, 2.761, 14.26], [13.485, 10.671, 6.497], [9.405, 1.113, 1.122], [3.505, 10.797, 0.487], [11.393, 9.96, 4.824], [7.16, 8.091, 9.312], [2.677, 6.482, 11.478], [3.528, 10.731, 10.53], [5.779, 9.564, 3.428]]}}, "run_times": ["melt and quench on a learned NEP in LAMMPS, and an anneal on PET-MAD-S 1.6, 6 runs (100 atoms): 1,104 to 1,210 s each on 4 vCPUs (AMD EPYC).", "r²SCAN+rVV10 relaxation in VASP, 6 runs (100 atoms): 585 to 929 s each on 16 vCPUs (AMD EPYC).", "r²SCAN response to a field in VASP, 4 runs (100 atoms): 1,838 to 2,712 s each on 16 vCPUs (AMD EPYC).", "r²SCAN+rVV10 force constants in VASP, 4 runs (100 atoms): 522 to 1,247 s each on 16 vCPUs (AMD EPYC, Intel Xeon).", "r²SCAN+rVV10 elastic constants in VASP, 6 runs (100 atoms): 1,050 to 1,502 s each on 16 vCPUs (AMD EPYC).", "HSE06 levels in VASP, 4 runs (100 atoms): 178 to 212 s each on 16 vCPUs (AMD EPYC).", "r²SCAN optical spectrum in VASP, 4 runs (100 atoms): 580 to 805 s each on 16 vCPUs (AMD EPYC)."]}